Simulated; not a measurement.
{"formula": "Cu2CdSiSe3S", "space_group": "Cm", "property": "lattice thermal conductivity", "of": {"temperature_K": 300}, "method": {"name": "the phonons' Boltzmann equation with three-phonon, four-phonon and isotope scattering, and wave-like tunnelling between branches, on forces from r²SCAN", "program": "The DFT code, phono3py 4.13 and FourPhonon 1.3, with our own scripts for the force constants", "known_error": "In our test of r²SCAN near 300 K on 44 crystals that are bonded in three dimensions, it lay typically 13% above single crystals' measured values and 50% above polycrystals', and one in ten was off by a factor of 2."}, "notes": ["Se and S are ordered here on sites with like surroundings, over which a real sample may mix them at random. The conductivity is the ordered model's. Scattering by disorder is left out, so the disordered alloy's may be several times lower, above all where it mixes unlike masses.", "The conductivity is a mean over directions, for the perfect lattice as it is at 0 K, whether or not that survives to this temperature.", "The force constants were fitted to the forces in 178 randomly displaced supercells, with Born charges found by perturbation theory with r²SCAN.", "The strongest bonds set the cubic forces' share, which says little of a loosely held atom.", "The carriers' medians are weighted by the heat that each mode carries, and that of the free path needn't be the product of the other two. These medians follow whichever modes still carry the heat, so more scattering can raise them.", "Branches are counted from the lowest at each wavevector.", "The phonons' mesh has 1,458 wavevectors, and a listed mode's share of the heat is that of all its equivalent wavevectors together. The modes nearest Γ also stand for the longer waves that the mesh misses, so their shares, and those of the lowest frequencies, depend on the mesh.", "Tunnelling between branches is in the conductivity, and is left out of the shares of the heat and of the medians.", "The grains' walls are taken to scatter every phonon. The values by axis within one grain have the bulk crystal's tunnelling.", "An element's sites are numbered in the order in which the structure lists them.", "Wavevectors q are in the reciprocal axes of the conventional cell. After ≡ comes the shortest equivalent one.", "The remaining notes are on the crystal's structure and ground state.", "r²SCAN puts Cu's and Ag's filled d levels too high, so such a compound's gap is typically 0.6 to 1.1 eV too narrow, and can close."], "values": {"conductivity_W_per_m_K": 3.2, "conductivity_by_axis_W_per_m_K": {"a": 3.5, "b": 3.3, "c": 3.1}, "principal_conductivities_W_per_m_K": [2.9, 3.3, 3.5], "isotopically_pure_conductivity_W_per_m_K": 3.2, "conductivity_in_100_nm_grains_W_per_m_K": 1.5, "conductivity_by_axis_within_one_100_nm_grain_W_per_m_K": {"a": 1.7, "b": 1.6, "c": 1.4}, "frequency_below_which_heat_is_carried_in_100_nm_grains_cm-1": {"50%": 37, "90%": 76}, "percent_of_heat_by_the_lowest_three_branches_in_100_nm_grains": 78, "lattice_thermal_diffusivity_mm2_per_s": 1.8, "isochoric_heat_capacity_MJ_per_m3_K": 1.78, "heat_carriers": {"median_free_path_nm": 140, "median_speed_km_per_s": 2.2, "median_lifetime_ps": 51, "percent_of_heat_capacity_that_carries_half_the_heat": 0.26}, "frequency_below_which_heat_is_carried_cm-1": {"50%": 28, "90%": 56}, "percent_of_heat_by_frequency_cm-1": {"0 to 20": 27, "20 to 30": 30, "30 to 40": 21, "40 to 50": 10, "50 to 60": 4, "60 to 70": 3, "70 to 80": 2, "over 80": 4}, "percent_of_heat_by_branch": {"1": 35, "2": 32, "3": 23, "4": 2, "5": 3, "6": 3, "7 to 24": 4}, "modes_that_carry_the_most_heat": [{"branch": 3, "at": "q = (0, 1/9, 0)", "equivalent_wavevectors": 2, "frequency_cm-1": 22, "speed_km_per_s": 4.6, "lifetime_ps": 120, "percent_of_heat": 3.9}, {"branch": 1, "at": "q = (1/9, 1/9, 0)", "equivalent_wavevectors": 4, "frequency_cm-1": 15, "speed_km_per_s": 2.4, "lifetime_ps": 140, "percent_of_heat": 2.8}, {"branch": 3, "at": "q = (1/9, 1/9, −1/9)", "equivalent_wavevectors": 4, "frequency_cm-1": 33, "speed_km_per_s": 4.2, "lifetime_ps": 46, "percent_of_heat": 2.8}, {"branch": 3, "at": "q = (1/9, 1/9, 0)", "equivalent_wavevectors": 4, "frequency_cm-1": 33, "speed_km_per_s": 4.2, "lifetime_ps": 44, "percent_of_heat": 2.6}, {"branch": 2, "at": "q = (0, 1/9, 0)", "equivalent_wavevectors": 2, "frequency_cm-1": 13, "speed_km_per_s": 2.8, "lifetime_ps": 200, "percent_of_heat": 2.5}, {"branch": 3, "at": "q = (1/9, 0, −1/9)", "equivalent_wavevectors": 2, "frequency_cm-1": 29, "speed_km_per_s": 4.7, "lifetime_ps": 52, "percent_of_heat": 2.4}, {"branch": 3, "at": "q = (1/9, 0, 0)", "equivalent_wavevectors": 2, "frequency_cm-1": 28, "speed_km_per_s": 4.7, "lifetime_ps": 51, "percent_of_heat": 2.3}, {"branch": 1, "at": "q = (1/9, 1/9, −1/9)", "equivalent_wavevectors": 4, "frequency_cm-1": 15, "speed_km_per_s": 2.4, "lifetime_ps": 120, "percent_of_heat": 2.3}], "heat_capacity_weighted_anharmonic_linewidth_percent_of_frequency": 3.4, "cubic_forces_at_classical_thermal_displacements_percent_of_harmonic": 21, "four_phonon_percent_of_heat_carrying_phonons_scattering": 15, "tunnelling_percent_of_conductivity": 3}, "structure": {"cell": {"a": 7.996, "b": 8.022, "c": 6.658, "beta": 126.3}, "sites": [["Cu", "4b", 0, 0.2357, 0], ["Cd", "2a", 0.4883, 0, 0.4791], ["Si", "2a", 0.9994, 0, 0.4806], ["Se", "2a", 0.6423, 0, 0.2172], ["Se", "4b", 0.1274, 0.2235, 0.7484], ["S", "2a", 0.0897, 0, 0.2321]], "relaxed_in": "r²SCAN", "starting_structure": "a calculated one from the Open Quantum Materials Database"}, "ground_state": {"method": "r²SCAN", "program": "dft", "energy_above_hull_meV_per_atom": 7, "magnetic_order": "none"}, "notes_on_the_results": {"notes": ["The direction of the lowest principal value lies 3° from the normal to a and b.", "The conductivity would be 18% higher without four-phonon scattering, and unchanged in the relaxation-time approximation.", "Our own correction for the longest sound waves, which phono3py's mesh samples poorly, gives 18% of the conductivity.", "Tunnelling isn't calculated again for the mean values without four-phonon scattering, with one isotope of each element and in grains, but is held at 0.10 W/(m K).", "By the fitted force constants, the lowest optical mode at Γ is 50 cm⁻¹, moving the atoms mostly along b, with 35% of its kinetic energy on Cd, 33% on Cu and 28% on Se (18% on Se2 and 10% on Se1); and the lowest mode of the waves that double the cell, at the zone-boundary point q = (1, 0, 0) ≡ (0, 1, 0), is 44 cm⁻¹, with 59% of its kinetic energy on Cu and 38% on Se (29% on Se2).", "A separate calculation of its harmonic spectrum, by frozen waves, found no imaginary mode at its own wavevectors."]}, "run_times": {"this_property": ["Drawing of randomly displaced supercells: 1 s on 4 vCPUs (Intel Xeon).", "r²SCAN single point, 72 runs: from 12 s (40 atoms, 2×2×2 k-mesh) to 29 s (40 atoms, 16 k-points) on 16 vCPUs (AMD EPYC), summing to 20 min.", "r²SCAN single point, 110 runs: from 17 s (24 atoms, 12 k-points) to 55 s (32 atoms, 12 k-points) on 4 vCPUs (AMD EPYC), summing to 63 min.", "r²SCAN DFPT permittivity and Born charges with their ground state (8 atoms, 128 k-points, 432-point k-mesh for the density and further k-points of its own for the field's response): 93 s on 16 vCPUs (AMD EPYC).", "phono3py and FourPhonon, phonon Boltzmann transport with three-phonon scattering and randomly sampled four-phonon processes, after a fit of force constants to given forces (8 atoms, 1,458 three-phonon q-points): 6.3 min on 16 vCPUs (AMD EPYC).", "Together these used 12 vCPU-hours."]}}